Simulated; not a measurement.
{"formula": "Rb3MgH5", "space_group": "I4/mcm", "property": "Seebeck coefficient against doping and temperature", "of": {"carriers": "electrons"}, "method": {"name": "Boltzmann equation at a constant relaxation time, on r²SCAN's bands with spin–orbit coupling", "program": "The DFT code and BoltzTraP2 26.3.1", "known_error": "In our only tests with gaps over 1 eV in r²SCAN, on three oxides and TiCoSb, whose gaps reach 2.2 eV, it fell short of all 14 measured coefficients, typically by a third."}, "notes": ["BoltzTraP2 interpolated the bands from 112 k-points that symmetry leaves distinct, and misses further points near the edges by about 3 meV.", "Each mass is that of one parabolic band with as many electrons and the same conductivity or Seebeck coefficient.", "The values without an axis are for grains of all orientations side by side.", "While one sign of carrier conducts, the coefficient depends on how the relaxation time changes with energy, and not on its length. The second set of values has scattering in proportion to the density of states, which in doped crystals missed measurements by more, nearly always falling short, and sometimes had the wrong sign.", "The highest power factor is sought among the dopings of 10¹⁷ to 10²¹ per cm³ that give the coefficient the carriers' own sign, and leave the Fermi level within 0.5 eV of the gap.", "Doping only moves the Fermi level in the static crystal's bands, which is crude at 10²¹ per cm³. Phonon drag and polarons are left out, and whether the crystal can be so doped or so heated isn't calculated.", "The remaining notes are on the crystal's structure and ground state.", "The gap in r²SCAN is typically 20 to 30% too narrow, by our tests."], "values": {"net_doping_per_cm3": [1e+18, 1e+19, 1e+20, 1e+21], "seebeck_coefficient_microvolt_per_K": {"300 K": [-578, -381, -194, -59], "600 K": [-669, -471, -276, -105], "900 K": [-719, -521, -324, -140]}, "seebeck_coefficient_with_scattering_by_density_of_states_microvolt_per_K": {"300 K": [-518, -323, -151, -39], "600 K": [-625, -427, -236, -71], "900 K": [-674, -476, -281, -99]}, "seebeck_coefficient_by_axis_microvolt_per_K": {"a": {"300 K": [-571, -374, -188, -66], "600 K": [-671, -474, -280, -116], "900 K": [-729, -531, -335, -154]}, "c": {"300 K": [-586, -389, -200, -52], "600 K": [-667, -469, -273, -91], "900 K": [-708, -510, -312, -123]}}, "conductivity_over_relaxation_time_1e18_per_ohm_m_s": {"300 K": [0.035, 0.35, 3.3, 30], "600 K": [0.032, 0.31, 3.1, 30], "900 K": [0.03, 0.3, 3.0, 28]}, "conductivity_over_relaxation_time_by_axis_1e18_per_ohm_m_s": {"a": {"300 K": [0.028, 0.28, 2.6, 24], "600 K": [0.024, 0.24, 2.4, 24], "900 K": [0.024, 0.24, 2.4, 24]}, "c": {"300 K": [0.049, 0.49, 4.8, 44], "600 K": [0.046, 0.46, 4.5, 41], "900 K": [0.042, 0.42, 4.2, 37]}}, "fermi_level_above_the_conduction_band_bottom_eV": {"300 K": [-0.11, -0.05, 0.02, 0.17], "600 K": [-0.28, -0.16, -0.03, 0.16], "900 K": [-0.46, -0.28, -0.1, 0.14]}, "conductivity_mass_in_electron_masses": {"300 K": [0.81, 0.81, 0.85, 0.93], "600 K": [0.89, 0.9, 0.91, 0.95], "900 K": [0.94, 0.94, 0.95, 1.0]}, "seebeck_mass_in_electron_masses": {"300 K": [1.9, 1.9, 2.0, 2.0], "600 K": [2.0, 2.0, 2.0, 1.9], "900 K": [1.9, 1.9, 1.9, 1.9]}, "highest_power_factor_over_relaxation_time_1e10_W_per_m_K2_s": {"300 K": 13, "600 K": 35, "900 K": 56}, "doping_at_that_power_factor_per_cm3": {"300 K": 2e+20, "600 K": 6e+20, "900 K": 8e+20}, "seebeck_coefficient_at_that_power_factor_microvolt_per_K": {"300 K": -150, "600 K": -143, "900 K": -154}, "gap_of_these_bands_eV": 3.46}, "structure": {"cell": {"a": 7.885, "c": 12.296}, "sites": [["Rb", "4a", 0, 0, 0.25], ["Rb", "8h", 0.1794, 0.6794, 0], ["Mg", "4b", 0, 0.5, 0.25], ["H", "4c", 0, 0, 0], ["H", "16l", 0.1308, 0.6308, 0.3418]], "relaxed_in": "r²SCAN", "starting_structure": "a calculated one from the Materials Project"}, "ground_state": {"method": "r²SCAN", "program": "dft", "energy_above_hull_meV_per_atom": 15, "magnetic_order": "none"}, "notes_on_the_results": {"notes": ["The bands have a gap of 3.46 eV, against a gap of 3.46 eV without spin–orbit coupling.", "Within 0.3 eV of their bottom, the conduction bands have minima at a point near k = (0.3, 0, 0) (4 valleys), at Γ (one valley, 0.05 eV higher) and at Γ (one valley, 0.09 eV higher). Here k is in the reciprocal axes of the conventional cell. Valleys with a barrier of under 15 meV between them count as one."]}, "run_times": {"this_property": ["r²SCAN+SOC single point with band energies, 3 runs (18 atoms, 3×3×3 k-mesh): from 10 s (bands at 18 k-points) to 25 s (bands at 71 k-points) on 16 vCPUs (AMD EPYC), summing to 52 s.", "BoltzTraP2, band interpolation and Boltzmann transport (18 atoms, 7 bands, 112 irreducible k-points): 4 s on 4 vCPUs (AMD EPYC).", "BoltzTraP2, band interpolation and search for valleys (18 atoms, 7 bands, 112 irreducible k-points): 2 s on 4 vCPUs (AMD EPYC).", "Together these used 14 vCPU-minutes."]}}